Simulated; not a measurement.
{"formula": "CrTiMoO6", "space_group": "P4_2nm", "property": "piezoelectric response", "method": {"name": "r²SCAN+U (U = 1 eV on Cr, 1.4 eV on Ti and 2.7 eV on Mo), from the Berry phases and stresses of strained cells, the Born charges and the vibrations at Γ, at 0 K, with those charges from Berry phases, and with the electronic permittivity in HSE06, in its magnetic order", "program": "dft", "known_error": "In our tests of r²SCAN on three crystals like wurtzite, d₃₃ was 2 to 20% from the measured one, and a soft crystal's coefficients, or those whose electrons' and atoms' parts largely cancel, can be much further off; none of those tests was on a magnet."}, "notes": ["Perturbation theory here doesn't take r²SCAN with spin, so the electronic permittivity, on which k² and g rest in part, is HSE06's. In our tests HSE06's electronic permittivity was 5% below the measured one in MnO, and 7 to 25% below PBEsol+U's in four oxides.", "The coefficients are the independent ones of one domain, in Voigt's notation, with x along a and y in the plane of a and b. e is for a held strain, and d for a free crystal. Both change sign in the inverted crystal.", "The remaining notes are on the crystal's structure and ground state.", "The gap in r²SCAN+U may be too narrow, but a U on Mo or W can also open a gap in a crystal that is really a metal.", "r²SCAN+U can choose the wrong magnetic order, or give one to a crystal that really has none."], "values": {"largest_longitudinal_e_C_per_m2": 1.49, "largest_longitudinal_d_pC_per_N": 3.6, "largest_shear_d_pC_per_N": 6.1, "size_of_hydrostatic_d_pC_per_N": 3.2, "largest_longitudinal_g_mV_m_per_N": 9.1, "largest_thickness_coupling_k2_percent": 1.3, "largest_shear_thickness_coupling_k2_percent": 0.9, "largest_clamped_film_e31f_C_per_m2": 0.37, "largest_harvesting_figure_GPa": 0.28, "e_C_per_m2": {"e15": 0.76, "e31": 0.51, "e33": 1.49}, "d_pC_per_N": {"d15": 6.1, "d31": -0.2, "d33": 3.6}, "elastic_constants_GPa": {"C11": 312, "C12": 210, "C13": 169, "C33": 434, "C44": 125, "C66": 229}}, "structure": {"cell": {"a": 4.568, "c": 9.087}, "sites": [["Cr", "2a", 0, 0, 0], ["Ti", "2a", 0, 0, 0.3379], ["Mo", "2a", 0, 0, 0.667], ["O", "4c", 0.1961, 0.1961, 0.4954], ["O", "4c", 0.1963, 0.1963, 0.8331], ["O", "4c", 0.2014, 0.2014, 0.1662]], "relaxed_in": "r²SCAN+U (U = 1 eV on Cr, 1.4 eV on Ti and 2.7 eV on Mo)", "starting_structure": "a calculated one from the Alexandria database"}, "ground_state": {"method": "r²SCAN+U", "program": "dft", "energy_above_hull_meV_per_atom": 10, "magnetic_order": "ferromagnetic"}, "notes_on_the_results": {"notes": ["The longitudinal e is largest in size along c, at +1.49 C/m². Of that, −0.11 comes from the electrons with the atoms held, and +1.60 from the atoms' shifts, to which the vibration at 260 cm⁻¹ (46% O and 42% Ti, by kinetic energy) gives +1.70.", "A plate's most nearly longitudinal thickness vibration has a coupling k² of up to 1.3%, with the plate's normal along c. Along it, the static permittivity with the cell held is 43.8, and the stiffness against stretching is 434 GPa. A shear thickness vibration's k² is up to 0.9%, with the normal along any direction normal to c. Its motion is along (x, y, z) = (0.00, 0.00, 1.00) if the normal lies along x, with an e of 0.76 C/m² in size and a stiffness at zero field of 125 GPa. The static permittivity along that normal is 59.8.", "In a film that its substrate holds in the plane, the transverse coefficient e₃₁,f, which is the charge on its faces for a stretch in the plane, is up to 0.37 C/m² in size, with the film's normal along any direction 54° from c. With that normal, e₃₁,f is −0.37 C/m² for a stretch along (x, y, z) = (−0.59, 0.00, 0.81) if the normal lies between x and z, against −0.13 for one across that. Of the −0.37, −0.01 comes from the electrons with the atoms held, and −0.36 from the atoms' shifts, to which the vibration at 64 cm⁻¹ (49% Ti and 48% Mo, by kinetic energy) gives −0.70. The harvesting figure e₃₁,f²/ε is up to 0.28 GPa, with the normal along (x, y, z) = (0.56, 0.56, 0.62), where the film's relative permittivity is 54.2.", "In size, the largest longitudinal d is 3.6 pC/N, along any direction 24° from c. The largest voltage coefficient g of a plate with electrodes on its faces, which is d over the free crystal's permittivity, both along its normal, is 9.1 mV m/N, along c. The largest shear coefficient of any cut is 6.1 pC/N in size, with the field along any direction normal to c, and the shear in a plane that contains the field. The hydrostatic coefficient, which is the polarisation that an equal pressure on all sides gives, is 3.2 pC/N in size. For a field along the polar axis, in whichever sense gives the larger result, the least of the three principal strain coefficients is −0.2 pC/N. That is no further from zero than its error of 0.8 pC/N, so its sign isn't settled.", "For comparison, the crystal was relaxed again and calculated wholly in PBEsol, with a U of 2.8 eV on Cr and 4.38 eV on Mo. Its volume there is 0.8% smaller. Its gap on the k-mesh is then 0.93 eV. That gives a largest longitudinal e of 1.90 C/m² and d of 5.1 pC/N. That relaxation, and any run in PBEsol with phonons or Berry phases, count in this record's times, but not in its values."]}, "run_times": {"this_property": ["r²SCAN+U finite-difference Γ-point phonons with their ground state (18 atoms, 128 k-points, spin-polarised): 3.0 min on 16 vCPUs (AMD EPYC).", "r²SCAN+U single point with Berry-phase polarisation, 27 runs (18 atoms, 256 k-points, spin-polarised): 13 to 86 s each on 16 vCPUs, summing to 16 min.", "HSE06 single point (18 atoms, 75 k-points, spin-polarised): 3.5 min on 16 vCPUs (Intel Xeon).", "HSE06 DFPT permittivity and Born charges with their ground state (18 atoms, 75 k-points, further k-points of its own for the field's response, spin-polarised): 4.0 min on 32 vCPUs (AMD EPYC).", "PBEsol+U single point, 6 runs (18 atoms, spin-polarised): from 10 s (32 k-points, light settings) to 38 s (256 k-points) on 4 vCPUs (AMD EPYC), summing to 2.1 min.", "PBEsol+U search for the lowest filling of the orbitals, 2 runs (18 atoms, 18 k-points, spin-polarised, light settings): 9 to 67 s each on 4 vCPUs (AMD EPYC).", "PBEsol+U relaxation (18 atoms, 100 k-points, spin-polarised, 7 steps): 15 s on 16 vCPUs (AMD EPYC).", "PBEsol+U single point with band energies (18 atoms, 192 k-points, bands at 73 k-points, spin-polarised): 19 s on 16 vCPUs (AMD EPYC).", "PBEsol+U single point with band energies (18 atoms, 192 k-points, bands at 11 k-points, spin-polarised): 36 s on 4 vCPUs (AMD EPYC).", "PBEsol+U DFPT Γ-point phonons, permittivity and Born charges with their ground state (18 atoms, 128 k-points, further k-points of its own for the field's response, spin-polarised): 4.8 min on 16 vCPUs (Intel Xeon).", "PBEsol+U single point with Berry-phase polarisation, 2 runs (18 atoms, 256 k-points, spin-polarised): 37 to 59 s each on 4 vCPUs (Intel Xeon).", "PBEsol+U single point with Berry-phase polarisation, 3 runs (18 atoms, 256 k-points, spin-polarised): 17 to 35 s each on 16 vCPUs, summing to 81 s.", "Together these used 10 vCPU-hours."]}}